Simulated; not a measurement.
{"material": "amorphous La₀.₇Si₀.₃O₁N₀.₄₃ on GaN", "family": "amorphous insulators on GaN and silicon carbide", "design": {"channel": "GaN", "host": "La", "guest": "Si", "share": 0.3, "nitrogen": 0.3}, "what": "one cell of amorphous La₀.₇Si₀.₃O₁N₀.₄₃", "formula": "La28N18O39Si12", "method": "Quenched from the melt with the learned potential PET-MAD, which also gave the vibrations, and relaxed with its cell in r²SCAN (our DFT code). The gap with vibrations is from one snapshot, so its difference from the gap at rest is noisy. A gap is at Γ. It passes over one filled level for every 20 anions, and up to as many empty ones that are spread over fewer than ten atoms. The optical permittivity is from r²SCAN in VASP.", "check_against_measurements": {"summary": "Barriers for holes were compared with 18 photoemission values from three groups, mostly of simple oxides on GaN. A change of insulator within one group's values was 0.63 eV off, against 1.03 eV for predicting no change, but among the metal oxides alone it was hardly better than predicting no change. Barriers for electrons failed the same check (1.6 eV off, no better than no change), and oxynitrides, the interface's own dipole and the other properties are unchecked.", "properties": {"barrier for holes": {"bar": "missed, with an error in a change of 0.63 eV, where 0.5 was allowed and predicting no change gives 1.03", "least_change_taken_as_resolved": "0.65 eV"}}, "failed": {"barrier for electrons": "an error in a change of 1.63 eV, against a bar of 0.50 and 1.60 for predicting no change"}}, "known_limit": "Against 12 measured cases on GaN and SiC, ten of this method's conduction edges were within about 0.8 eV, as often high as low. MgO's was about 3 eV too low, and that of an oxide of Al and Ti 1.5 eV too high. So a change in the barrier for electrons between insulators was no better than predicting none.", "caveats": ["By our own rule, a cell is partly crystallised if its cations' strongest Bragg peak is over half a perfect crystal's. Glassy ones have 0.15 to 0.4 of it, and some lie between.", "The hybrid's gaps of these glasses can miss those of real films by about 2 eV either way. Silica's is 9.9 eV against a measured 8.9 (Afanas'ev and Stesmans, 2000), and MgO's barriers on GaN are 2.3 eV for holes and 0.1 for electrons, against a measured 1.2 and 2.8 (Supardan and colleagues, 2019)."], "quench_ps": 13.8, "partly_crystallised": false, "density_g_cm3": 5.516, "optical_permittivity_zz": 4.533, "gap_ev": {"r2scan": 2.735, "hse06": 3.551, "dielectric_dependent_pbe0": 4.068, "dielectric_dependent_pbe0_with_vibrations": 4.053}, "cations": {"La": {"anions_around": 6.607, "median_bond_angstrom": 2.534}, "Si": {"anions_around": 4.0, "median_bond_angstrom": 1.683}}, "largest_force_left_ev_angstrom": 0.313, "structure_from_learned_potential": {"lattice_angstrom": [[11.57, 0.0, 0.0], [0.0, 11.57, 0.0], [0.0, 0.0, 11.57]], "sites_fractional": [["La", 0.7624, 0.0449, 0.9128], ["O", 0.7852, 0.3314, 0.0391], ["La", 0.0588, 0.0973, 0.1337], ["O", 0.5584, 0.5482, 0.3932], ["O", 0.4018, 0.3506, 0.3461], ["O", 0.1301, 0.8654, 0.5304], ["La", 0.8605, 0.0407, 0.3537], ["La", 0.5693, 0.5278, 0.1869], ["La", 0.768, 0.7285, 0.7879], ["La", 0.9256, 0.7414, 0.4406], ["La", 0.0021, 0.0205, 0.6321], ["La", 0.2164, 0.2622, 0.3514], ["La", 0.6986, 0.5364, 0.5478], ["O", 0.8192, 0.8411, 0.9456], ["O", 0.0963, 0.9155, 0.2766], ["O", 0.0538, 0.6824, 0.8323], ["Si", 0.4093, 0.7388, 0.2434], ["O", 0.4441, 0.0472, 0.9657], ["La", 0.7488, 0.3837, 0.8449], ["O", 0.8678, 0.5398, 0.8675], ["O", 0.841, 0.5375, 0.3921], ["N", 0.5969, 0.2059, 0.1517], ["O", 0.1052, 0.1631, 0.7644], ["O", 0.6558, 0.9658, 0.0878], ["Si", 0.2101, 0.3666, 0.9444], ["N", 0.1341, 0.3933, 0.4947], ["La", 0.3781, 0.5246, 0.4489], ["Si", 0.6683, 0.0753, 0.1744], ["O", 0.2738, 0.1161, 0.2301], ["La", 0.3964, 0.184, 0.0838], ["O", 0.0292, 0.1627, 0.356], ["N", 0.7829, 0.1697, 0.5052], ["O", 0.355, 0.6067, 0.2318], ["N", 0.1169, 0.2575, 0.9878], ["O", 0.787, 0.8336, 0.3198], ["La", 0.2647, 0.9437, 0.3719], ["O", 0.6156, 0.3307, 0.5692], ["O", 0.862, 0.96, 0.751], ["N", 0.3896, 0.7831, 0.3819], ["Si", 0.2476, 0.8646, 0.0562], ["La", 0.5802, 0.2361, 0.3904], ["O", 0.5059, 0.0623, 0.5181], ["Si", 0.5636, 0.5779, 0.879], ["N", 0.8072, 0.1321, 0.1635], ["La", 0.9378, 0.3372, 0.4393], ["N", 0.1463, 0.7609, 0.0849], ["N", 0.1935, 0.4783, 0.0392], ["La", 0.9689, 0.4374, 0.0231], ["O", 0.9629, 0.092, 0.9321], ["N", 0.7384, 0.3607, 0.2732], ["Si", 0.0476, 0.8171, 0.1853], ["N", 0.6025, 0.882, 0.793], ["O", 0.264, 0.7233, 0.6748], ["N", 0.9886, 0.702, 0.2482], ["O", 0.8758, 0.9265, 0.5178], ["N", 0.9739, 0.4307, 0.2281], ["N", 0.6989, 0.1943, 0.7436], ["La", 0.2167, 0.311, 0.6537], ["N", 0.1865, 0.9917, 0.0225], ["O", 0.945, 0.3105, 0.8474], ["O", 0.8699, 0.6474, 0.6191], ["N", 0.6221, 0.5609, 0.7444], ["La", 0.9886, 0.5195, 0.712], ["N", 0.5502, 0.7337, 0.1958], ["La", 0.4776, 0.7636, 0.6831], ["La", 0.6899, 0.9922, 0.6306], ["Si", 0.2165, 0.8508, 0.6422], ["N", 0.8338, 0.3819, 0.6279], ["La", 0.7856, 0.7638, 0.1323], ["Si", 0.3821, 0.0717, 0.5847], ["O", 0.1376, 0.9119, 0.7466], ["La", 0.1452, 0.5732, 0.2134], ["O", 0.4415, 0.6487, 0.8657], ["La", 0.5201, 0.8431, 0.9852], ["O", 0.9553, 0.9017, 0.1163], ["La", 0.0172, 0.864, 0.9136], ["Si", 0.031, 0.2049, 0.8793], ["O", 0.7743, 0.5628, 0.1662], ["La", 0.5938, 0.8426, 0.3788], ["N", 0.3364, 0.9396, 0.631], ["O", 0.3164, 0.8292, 0.9352], ["O", 0.6431, 0.6626, 0.962], ["O", 0.6418, 0.0394, 0.3097], ["O", 0.1689, 0.4305, 0.8176], ["O", 0.5514, 0.4493, 0.9378], ["Si", 0.7397, 0.2682, 0.1562], ["O", 0.3338, 0.3013, 0.9119], ["O", 0.3848, 0.164, 0.6933], ["O", 0.3469, 0.8495, 0.1616], ["La", 0.4938, 0.3336, 0.7507], ["La", 0.2345, 0.6344, 0.8897], ["La", 0.2875, 0.0366, 0.8445], ["O", 0.3793, 0.4272, 0.6267], ["Si", 0.7422, 0.2629, 0.615], ["O", 0.6401, 0.7803, 0.5627], ["O", 0.2825, 0.1303, 0.4981], ["Si", 0.8372, 0.4779, 0.2614]]}, "structure_after_r2scan": {"lattice_angstrom": [[11.765, 0.507, 0.826], [0.507, 11.238, -0.025], [0.826, -0.025, 11.699]], "sites_fractional": [["La", 0.6843, 0.0699, 0.8916], ["O", 0.8345, 0.3414, 0.0323], ["La", 0.0691, 0.1996, 0.1173], ["O", 0.5364, 0.5919, 0.4275], ["O", 0.4656, 0.3403, 0.2771], ["O", 0.1584, 0.8861, 0.5604], ["La", 0.8896, 0.0122, 0.3453], ["La", 0.5703, 0.5204, 0.2185], ["La", 0.7767, 0.7357, 0.8131], ["La", 0.9181, 0.7125, 0.4311], ["La", 0.9869, 0.9896, 0.6579], ["La", 0.2887, 0.293, 0.3708], ["La", 0.6862, 0.5417, 0.5634], ["O", 0.8683, 0.7432, 0.9793], ["O", 0.0721, 0.8425, 0.3105], ["O", 0.039, 0.6148, 0.8131], ["Si", 0.3949, 0.7465, 0.2536], ["O", 0.4703, 0.0805, 0.9969], ["La", 0.7509, 0.3626, 0.8469], ["O", 0.8225, 0.5379, 0.8497], ["O", 0.8273, 0.5214, 0.3894], ["N", 0.6524, 0.202, 0.094], ["O", 0.0752, 0.1546, 0.7127], ["O", 0.7138, 0.9563, 0.0694], ["Si", 0.2245, 0.3651, 0.9066], ["N", 0.1193, 0.3978, 0.4863], ["La", 0.3458, 0.5993, 0.4816], ["Si", 0.7067, 0.0722, 0.1579], ["O", 0.2438, 0.2919, 0.1919], ["La", 0.4478, 0.2739, 0.0799], ["O", 0.0561, 0.1183, 0.3583], ["N", 0.7807, 0.1551, 0.4901], ["O", 0.3507, 0.6098, 0.2574], ["N", 0.1553, 0.2366, 0.9017], ["O", 0.7696, 0.8186, 0.3623], ["La", 0.2116, 0.957, 0.3695], ["O", 0.6187, 0.3357, 0.5568], ["O", 0.8574, 0.9305, 0.802], ["N", 0.3624, 0.8052, 0.3889], ["Si", 0.2414, 0.8761, 0.0613], ["La", 0.6121, 0.2272, 0.3835], ["O", 0.5196, 0.0371, 0.5232], ["Si", 0.5344, 0.5551, 0.8982], ["N", 0.832, 0.1348, 0.1846], ["La", 0.955, 0.3104, 0.4285], ["N", 0.1455, 0.7704, 0.0667], ["N", 0.1574, 0.4705, 0.0007], ["La", 0.9417, 0.5227, 0.9929], ["O", 0.9574, 0.1233, 0.9204], ["N", 0.7304, 0.3613, 0.2622], ["Si", 0.0422, 0.7858, 0.1866], ["N", 0.6053, 0.9105, 0.8135], ["O", 0.2904, 0.7178, 0.6651], ["N", 0.9828, 0.6578, 0.221], ["O", 0.8867, 0.9068, 0.5321], ["N", 0.973, 0.3913, 0.2242], ["N", 0.6854, 0.1893, 0.7283], ["La", 0.2046, 0.2959, 0.6396], ["N", 0.1842, 0.0191, 0.0625], ["O", 0.9729, 0.3451, 0.8205], ["O", 0.848, 0.646, 0.6185], ["N", 0.5997, 0.5014, 0.7655], ["La", 0.9748, 0.5014, 0.678], ["N", 0.5397, 0.7452, 0.2041], ["La", 0.4776, 0.7764, 0.7532], ["La", 0.6897, 0.9754, 0.6157], ["Si", 0.233, 0.8585, 0.6674], ["N", 0.8283, 0.3654, 0.6177], ["La", 0.7782, 0.765, 0.1678], ["Si", 0.3877, 0.0613, 0.5903], ["O", 0.1362, 0.8762, 0.784], ["La", 0.1445, 0.5109, 0.1945], ["O", 0.4017, 0.5876, 0.8751], ["La", 0.5183, 0.8696, 0.0329], ["O", 0.9412, 0.8901, 0.1573], ["La", 0.9856, 0.9134, 0.956], ["Si", 0.0338, 0.2137, 0.8429], ["O", 0.7821, 0.5583, 0.1689], ["La", 0.558, 0.8354, 0.4086], ["N", 0.3439, 0.9445, 0.6715], ["O", 0.342, 0.8544, 0.9449], ["O", 0.5824, 0.6849, 0.9265], ["O", 0.6349, 0.0314, 0.28], ["O", 0.2452, 0.4285, 0.7772], ["O", 0.55, 0.4595, 0.0039], ["Si", 0.7686, 0.2703, 0.1389], ["O", 0.3579, 0.3043, 0.9138], ["O", 0.3787, 0.1727, 0.6847], ["O", 0.3248, 0.8462, 0.1696], ["La", 0.4619, 0.3641, 0.7169], ["La", 0.207, 0.6478, 0.8705], ["La", 0.318, 0.0737, 0.8822], ["O", 0.3677, 0.397, 0.5426], ["Si", 0.7361, 0.2573, 0.6017], ["O", 0.6089, 0.775, 0.5901], ["O", 0.3047, 0.1116, 0.493], ["Si", 0.8371, 0.4608, 0.2588]]}, "run_times": ["r²SCAN and HSE06 on the channel's crystal in our DFT code (4 atoms): 11 s on 16 vCPUs (Intel Xeon).", "melt, quench and vibrations of the glass with PET-MAD, 6 runs (97 atoms): 1,858 to 2,041 s each on 4 vCPUs (AMD EPYC).", "r²SCAN relaxation of the glass in our DFT code, 6 runs (97 atoms): 302 to 927 s each on 16 vCPUs (Intel Xeon).", "levels of the glass in our DFT code, once with HSE06 and twice with dielectric-dependent PBE0, 6 runs (97 atoms): 361 to 512 s each on 16 vCPUs (Intel Xeon).", "melt and quench of the insulator on the channel with PET-MAD, 10 runs (283 atoms): 1,113 to 5,206 s each on 16 vCPUs (AMD EPYC).", "r²SCAN relaxation of the stack in our DFT code, 10 runs (373 atoms): 660 to 1,631 s each on 16 vCPUs (Intel Xeon)."]}